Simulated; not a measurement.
{"material": "Fddd TiSi₂(001) on P6₃/mcm Hf₅Al₃N(0001)", "family": "joints between two conductors", "design": {"substrate": "Hf5Al3N", "film": "TiSi2", "fit": 1}, "method": "One abrupt interface between two stoichiometric slabs in vacuum, at 0 K, with the film strained to the substrate. Indices are on the axes of each space group's standard setting. Each crystal was relaxed beforehand in r²SCAN+rVV10 in VASP. The learned potential PET-MAD ranked its faces and endings, and with D3 chose the arrangement, and but for magnetic metals and some other magnets set the film's thinning and inner displacements and each slab's far face, which DFT holds as they are. r²SCAN+rVV10 in our DFT code (PAW, 480 eV, dipole correction) relaxed up to 6 Å on each side of the interface, and the same atoms of each slab alone, for up to three pairs of endings. The values are those of the pair with the highest work of separation less the cost of its two cuts, which is the potential's less what the bare slabs gain in DFT.", "check_against_measurements": {"summary": "The works were compared with published values for 30 pairs. The 6 pairs of solid elements, whose values rest on estimated surface energies, were 0.27 J/m² off (root mean square), but the 24 of a metal on a carbide, nitride or boride, mostly measured as liquid drops and then raised by 28% (the median by which the solid metals' calculated surface energies exceed their liquids' measured surface tensions), were 1.3 J/m² too high on average, and their differences hardly beat predicting none (1.15 against 1.26 J/m²). The work functions of 41 faces, nearly all of elements, were 0.31 eV off, and 0.11 eV too low on average. Works between other compounds, and the distance, are unchecked. About a fifth of the library was added after this comparison: most of its magnets, ordered alloys and semimetals, every crystal of over 24 atoms, and those with Pr, Nd or a noble gas.", "properties": {"work of separation": {"bar": "missed, with an error in a change of 1.18 J/m², against a bar of 0.45 and 1.44 for predicting no change", "least_change_taken_as_resolved": "1.45 J/m²"}, "contact potential": {"bar": "missed, with an error in a change of 0.41 eV, against a bar of 0.30 and 0.82 for predicting no change", "least_change_taken_as_resolved": "0.45 eV"}}}, "warnings": ["Nothing tests how far the two crystals would react in time, or whether this interface could be grown. Other faces, endings or oxygen contents can give very different values."], "caution": "Some of these results are doubtful; see the notes after them.", "substrate": {"formula": "Hf5Al3N", "space_group": "P6_3/mcm", "lattice_lengths_A": [8.031, 8.031, 5.629], "face": "(0001)", "cells_in_the_ending": 1, "outer_planes_before_relaxing": "Hf₂N, Hf₃Al₃ at 1.4 Å, Hf₂N at 2.8 Å", "on_the_relaxed_bare_face": "each element's outermost atom lies at a depth of 0.0 Å for Hf, 0.5 Å for N and 1.0 Å for Al", "bare_work_function_eV": 3.17}, "film": {"formula": "TiSi2", "space_group": "Fddd", "lattice_lengths_A": [4.777, 8.226, 8.508], "face": "(001)", "cells_in_the_ending": 1, "outer_planes_before_relaxing": "TiSi₂, TiSi₂ at 2.1 Å", "on_the_relaxed_bare_face": "each element's outermost atom lies at a depth of 0.0 Å for Ti and 0.1 Å for Si", "note": "The lattice lengths are the unstrained crystal's, and the bare levels the strained film's.", "bare_work_function_eV": 3.8}, "fit": "3 cells of TiSi₂(001) on 1 of Hf₅Al₃N(0001), with [310] along [11-20], in 55.9 Å² and 99 atoms; the film is strained by −2.4% and −2.9% in the plane and +1.5% along its normal", "values": {"work_of_separation_J_per_m2": 3.59, "shortest_distance_across_A": 1.88, "contact_potential_eV": 0.63}, "standard_errors": {"work_of_separation_J_per_m2": 0.15, "contact_potential_eV": 0.69, "shortest_distance_across_A": 0.27}, "definitions": {"work_of_separation_J_per_m2": "The energy to part the interface into two relaxed slabs, with the film still strained.", "shortest_distance_across_A": "The shortest distance between an atom of the substrate and one of the film.", "contact_potential_eV": "The film's work function less the substrate's, on the bare faces that join.", "standard_errors": "Rough allowances for tied endings, a field in a slab, charge in r²SCAN's bands or a semimetal's gap on the k-mesh. They aren't statistical, and leave out the method's own error."}, "search": ["the learned potential PET-MAD, with D3's dispersion, relaxed 32 placings of 2 pairs of endings, and has a work of separation of 3.56 J/m² for this one", "Hf₅Al₃N ends, before relaxing and in one cell of its face, in Hf₂N, Hf₃Al₃ at 1.4 Å, Hf₂N at 2.8 Å", "TiSi₂ ends, before relaxing and in one cell of its face, in TiSi₂, TiSi₂ at 2.1 Å"], "other_endings": ["in the same DFT with Hf₅Al₃N ending in Hf₃Al₃, Hf₂N at 1.4 Å, Hf₃Al₃ at 2.8 Å, which ranks 0.36 J/m² behind: contact potential −0.75 eV and work of separation 3.29 J/m², with a bare work function of 4.56 eV for Hf₅Al₃N and Si–Al nearest across (its joined cell's furthest atom, of Ti, moved 0.32 Å)", "another pair of endings ties with the first, in this ranking or in the potential's alone, so its values could have come first"], "bonding": "shortest distance across 1.88 Å (Ti–N, the film's atom first); contacts within 1.17 times their covalent radii and 0.7 Å of both atoms' shortest: Ti–N 1.8 per nm² at 1.88 Å, Si–Hf 19.7 per nm² at 2.57–3.17 Å, Si–Al 1.8 per nm² at 2.61 Å, Ti–Al 3.6 per nm² at 3.04–3.16 Å, Ti–Hf 3.6 per nm² at 3.22–3.27 Å", "structure": {"cell_A": [[8.031, 0.0, 0.0], [-4.016, 6.955, 0.0], [0.0, 0.0, 38.4]], "symbols": "Hf Hf Hf Al Al Al Hf Hf N Hf Hf Hf Al Al Al Hf Hf N Hf Hf Hf Al Al Al Hf Hf N Hf Hf Hf Al Al Al Hf Hf N Hf Hf Hf Al Al Al Hf Hf N Ti Si Si Ti Si Si Ti Si Si Ti Si Si Ti Si Si Ti Si Si Ti Si Si Ti Si Si Ti Si Si Ti Si Si Ti Si Si Ti Si Si Ti Si Si Ti Si Si Ti Si Si Ti Si Si Ti Si Si Ti Si Si", "substrate_atoms": 45, "positions_from_the_learned_potential_A": [[-3.1, 5.37, 6.83], [6.2, 0.0, 6.83], [0.92, 1.59, 6.83], [-1.6, 2.78, 6.55], [3.21, 0.0, 6.53], [2.41, 4.18, 6.55], [-0.0, 4.64, 7.79], [4.02, 2.31, 7.79], [4.02, 6.95, 8.05], [-0.91, 1.58, 9.48], [1.82, 0.0, 9.47], [3.11, 5.38, 9.48], [-2.38, 4.12, 9.34], [4.76, 0.0, 9.34], [1.64, 2.84, 9.34], [4.02, 2.32, 10.8], [-0.0, 4.64, 10.8], [0.0, 0.0, 10.85], [-3.11, 5.39, 12.24], [6.22, 0.0, 12.24], [0.9, 1.57, 12.24], [-1.62, 2.81, 12.24], [3.24, 0.0, 12.24], [2.39, 4.15, 12.24], [-0.0, 4.64, 13.65], [4.02, 2.32, 13.65], [0.0, 0.0, 13.65], [-0.89, 1.59, 15.08], [1.82, 0.02, 15.07], [3.11, 5.39, 14.99], [5.62, 4.15, 15.03], [0.8, 6.94, 15.01], [1.64, 2.85, 15.15], [4.1, 2.22, 16.5], [-0.09, 4.71, 16.5], [0.02, 0.05, 16.41], [-3.1, 5.37, 17.69], [2.18, 6.95, 17.74], [0.88, 1.5, 18.06], [-1.63, 2.85, 18.06], [3.3, 0.0, 18.1], [2.4, 4.12, 17.61], [0.31, 4.55, 19.41], [3.83, 2.51, 19.41], [3.92, 6.76, 19.09], [4.64, 5.85, 31.87], [-0.69, 5.8, 31.78], [-2.07, 3.59, 31.78], [2.64, 0.05, 29.66], [-0.01, 4.71, 29.67], [5.28, 4.67, 29.67], [-1.38, 4.69, 27.53], [5.3, 2.33, 27.52], [3.99, 0.09, 27.52], [4.66, 3.52, 25.42], [-2.07, 5.91, 25.41], [-0.7, 3.48, 25.41], [4.65, 5.81, 23.09], [-0.87, 5.84, 23.34], [-1.9, 3.56, 23.32], [-1.33, 2.36, 21.01], [0.69, 5.61, 21.67], [-2.23, 4.51, 20.06], [4.64, 1.21, 31.87], [7.34, 1.16, 31.78], [1.95, 5.9, 31.78], [6.65, 2.37, 29.66], [-0.01, 0.07, 29.67], [5.28, 0.03, 29.67], [6.65, 0.05, 27.53], [1.28, 4.65, 27.52], [-0.02, 2.41, 27.52], [0.62, 5.86, 25.4], [6.0, 1.24, 25.32], [3.34, 5.79, 25.42], [4.65, 1.19, 23.0], [7.3, 1.17, 23.18], [2.15, 5.88, 23.36], [3.11, 5.29, 20.31], [0.18, 0.44, 20.83], [5.1, 0.36, 20.22], [0.63, 3.53, 31.87], [3.33, 3.48, 31.78], [1.95, 1.27, 31.78], [2.64, 4.69, 29.66], [4.01, 2.39, 29.67], [1.27, 2.35, 29.67], [2.64, 2.37, 27.53], [1.28, 0.01, 27.52], [3.99, 4.73, 27.52], [0.64, 1.22, 25.34], [1.93, 3.58, 25.47], [3.3, 1.18, 25.31], [0.63, 3.55, 23.19], [3.14, 3.47, 23.46], [1.98, 1.27, 23.08], [-1.39, 6.91, 20.95], [4.5, 3.53, 21.67], [1.47, 2.45, 20.84]], "relaxed_positions_A": [[-3.1, 5.37, 6.83], [6.2, 0.0, 6.83], [0.92, 1.59, 6.83], [-1.6, 2.78, 6.55], [3.21, 0.0, 6.53], [2.41, 4.18, 6.55], [-0.0, 4.64, 7.79], [4.02, 2.31, 7.79], [4.02, 6.95, 8.05], [-0.91, 1.58, 9.48], [1.82, 0.0, 9.47], [3.11, 5.38, 9.48], [-2.38, 4.12, 9.34], [4.76, 0.0, 9.34], [1.64, 2.84, 9.34], [4.02, 2.32, 10.8], [-0.0, 4.64, 10.8], [0.0, 0.0, 10.85], [-3.11, 5.39, 12.24], [6.22, 0.0, 12.24], [0.9, 1.57, 12.24], [-1.62, 2.81, 12.24], [3.24, 0.0, 12.24], [2.39, 4.15, 12.24], [0.0, 4.64, 13.65], [4.02, 2.32, 13.65], [0.0, 0.0, 13.65], [-0.9, 1.59, 15.02], [1.83, 0.01, 15.01], [3.11, 5.38, 14.99], [5.64, 4.14, 15.04], [0.8, 6.95, 15.0], [1.64, 2.85, 15.2], [4.11, 2.21, 16.56], [-0.07, 4.76, 16.58], [0.03, 0.06, 16.34], [-3.08, 5.38, 17.61], [2.19, 6.98, 17.68], [0.91, 1.53, 17.93], [-1.63, 2.87, 18.12], [3.34, 0.0, 18.25], [2.4, 4.1, 17.67], [0.41, 4.52, 19.59], [3.78, 2.52, 19.57], [3.97, 6.8, 18.88], [4.6, 5.9, 32.18], [-0.73, 5.85, 32.09], [-2.11, 3.64, 32.09], [2.59, 0.1, 29.97], [-0.05, 4.76, 29.98], [5.24, 4.72, 29.98], [-1.42, 4.74, 27.84], [5.25, 2.38, 27.83], [3.95, 0.14, 27.84], [4.63, 3.58, 25.71], [-2.08, 5.97, 25.71], [-0.75, 3.53, 25.7], [4.6, 5.84, 23.47], [-0.86, 5.88, 23.59], [-1.98, 3.6, 23.55], [-1.37, 2.41, 21.24], [0.72, 5.69, 21.85], [-2.22, 4.54, 20.05], [4.6, 1.26, 32.18], [7.3, 1.21, 32.09], [1.9, 5.95, 32.09], [6.61, 2.42, 29.97], [-0.05, 0.12, 29.98], [5.24, 0.08, 29.98], [6.61, 0.1, 27.84], [1.24, 4.7, 27.83], [-0.06, 2.46, 27.84], [0.58, 5.91, 25.72], [5.93, 1.29, 25.66], [3.29, 5.86, 25.74], [4.59, 1.26, 23.24], [7.21, 1.23, 23.54], [2.06, 5.91, 23.68], [3.35, 5.6, 20.18], [0.11, 0.46, 21.57], [5.18, 0.37, 20.3], [0.58, 3.58, 32.18], [3.28, 3.53, 32.09], [1.9, 1.32, 32.09], [2.59, 4.74, 29.97], [3.96, 2.44, 29.98], [1.23, 2.4, 29.98], [2.59, 2.42, 27.84], [1.24, 0.06, 27.83], [3.95, 4.78, 27.84], [0.61, 1.28, 25.64], [1.91, 3.63, 25.73], [3.25, 1.23, 25.61], [0.6, 3.61, 23.44], [3.14, 3.55, 23.7], [1.94, 1.35, 23.33], [-1.43, 6.9, 21.19], [4.45, 3.69, 21.8], [1.38, 2.36, 20.95]], "largest_force_eV_per_A": 0.04}, "notes_on_the_results": {"warnings": ["The joined cell has rearranged, moving an atom of Ti in TiSi₂ by 1.7 Å, and another search could end elsewhere.", "The crystals have begun to react or mix, and the values include that. These atoms have lost at least half of their shortest bonds to their own crystal, and are bonded to the other: 1 Si of TiSi₂ (from Si to Al)."]}, "run_times": ["structure search with the learned potential PET-MAD and D3 (99 atoms): 198 s on 16 vCPUs (AMD EPYC).", "r²SCAN+rVV10 relaxation of a slab in our DFT code, 5 runs (45 to 99 atoms): 49 to 477 s each on 16 vCPUs (Intel Xeon).", "r²SCAN+rVV10 single point of a slab in our DFT code, 5 runs (45 to 99 atoms): 46 to 370 s each on 16 vCPUs (AMD EPYC, Intel Xeon)."]}